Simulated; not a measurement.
{"title": "Dissociative adsorption, on bare Cu(111): AlHMe₂ monomer dissociates at its bond to H", "sort": "dissociative adsorption", "process": "Steps of this sort occur in chemical vapour and atomic layer deposition. These molecules and this surface are one of many combinations that were calculated for comparison, and need not be a working process.", "equation": "AlHMe₂ → AlMe₂* + H*", "notation": "A star marks what is bound to the surface. Me is methyl. AlHMe₂ arrives as a monomer. Such compounds can form dimers or chains, and the energies leave out what it takes to part those.", "surface": "bare Cu(111)", "molecules": ["AlHMe₂, hydridodimethylaluminium (DMAH)"], "series": [{"series": "on several surfaces: AlHMe₂ monomer dissociates at its bond to H", "what_changes": "the surface", "here": "bare Cu(111)"}], "method": {"slab": "The slab was cut from the bulk crystal, with 4 atomic layers. The lowest 2 are held at the bulk's places. The cell has r²SCAN+rVV10's own lattice constants. For this record DFT relaxed all but the 32 held atoms of the slab's 64 (Cu₆₄), in a periodic cell of 10.07 by 10.07 Å at 120° (0.88 nm²) that is 25 Å high.", "dft": "Plane-wave PAW DFT in our DFT code, with a cutoff of 510 eV (around which the plane waves fade out), a 4×4 mesh of k-points shifted from Γ by 0.5 and 0.5 of a step, Gaussian smearing of 0.2 eV and a dipole correction. Each gas is one molecule in a box, at the same cutoff. Structures were converged on r²SCAN+rVV10's own forces, to 0.03 eV/Å unless a doubt says otherwise, by our optimiser, in which a learned potential only chooses the next point. Each energy is then a single point with a search for lower electronic states, magnetic ones included. The values in rev-vdW-DF2 and RPBE are such single points on r²SCAN+rVV10's structures, and not those methods' own minima or saddles. RPBE has no dispersion term, so can put a state that dispersion binds, as it does a large adsorbed molecule, far too high.", "search": "Paths were searched with the potential PET-MAD (PET-MAD-S 1.6, learned from r²SCAN without spin), with D3(BJ) added. From 2 choices of reacting atoms it relaxed 214 poses with the bonds half made, tried to climb from 26 of them to saddles, and drove the bonds from 20 other starts, and found 28 paths, repeats included. The choices were of these sorts: over one Cu atom; with the molecule's Al brought to a Cu atom bonded to nine Cu, and its H to a Cu atom bonded to nine Cu. A second learned potential made 144 further searches for saddles and relaxed 200 poses of the adsorbed gas. One of the lowest paths was then tried in DFT. A lower path, or another reaction altogether, may exist. Any barrier between the gas and the path's start wasn't searched for in DFT.", "zero_point_terms": "They are harmonic, from the vibrations of 12 atoms at and around the reacting bonds, with all the others held. Each is for r²SCAN+rVV10's own states, and needn't suit a method whose value is between others."}, "known_errors": ["This sort of step missed our check against measurements. Against 10 barriers from the gas to the dissociation of H₂, CH₄ and NH₃ on elemental metals, derived from experiments, r²SCAN+rVV10 was off by 0.34 eV on average (55% of their mean size), and too low in 9. Of 24 differences over 0.3 eV between those cases, r²SCAN+rVV10 had the right sign in 24, and was off by 0.26 eV (35%) on average. Most of the references are for a rigid face, where ours relaxes. That of H₂ on Ru is on the way in from the gas, where ours is a later saddle. No precursor was checked.", "In 97 random steps of this kind, searched with one potential, a second search with twice the tries found a path more than 0.1 eV lower, or one with no barrier, in 16, where barriers averaged 0.9 eV. Three slower ones hadn't ended, and neither search can find a mechanism that wasn't among its routes.", "On our structures, mostly of non-metals, VASP's single points repeated 133 of r²SCAN+rVV10's barriers to 0.008 eV on average (1% of their mean size), and 159 reaction energies to 0.012 eV (1%). A finer k-mesh moved such values by under 0.01 eV on average (under 1%), and by 0.17 eV at most.", "Energies are electronic ones, extrapolated to no smearing, with no zero-point, thermal or entropy terms and no spin–orbit coupling. They hold for this slab and coverage, and the slab's size wasn't varied for this case."], "reacting_bonds": {"site_and_mechanism": "with the molecule's Al brought to a Cu atom bonded to nine Cu, and its H to a Cu atom bonded to nine Cu", "bonds_to_break": ["Al65–H66"], "pairs_that_the_search_drew_together": ["Al65–Cu60", "H66–Cu59"]}, "outcome": "No barrier was found along this path. DFT followed it downhill to the reacted state. It starts 0.30 eV below the reactants apart, with the gas's nearest atom 2.8 Å from one of the surface's. The gas can also stay whole, as the adsorbed complex, and the barrier from that is unknown.", "values": [{"quantity": "barrier from the path's start to its end", "definition": "No saddle was found, in r²SCAN+rVV10. The other methods didn't test that.", "eV": {"r²SCAN+rVV10": 0.0}}, {"quantity": "adsorption energy", "definition": "The energy of the adsorbed complex less that of the reactants apart. It's negative where the gas binds, before it reacts. Only places near the reacting sites were searched.", "eV": {"r²SCAN+rVV10": -1.75, "rev-vdW-DF2": -1.38, "RPBE": -0.57}, "agreement": "The slab's 2 methods with dispersion agree on the sign, and span 0.37 eV, or 21% of r²SCAN+rVV10's value. RPBE, without dispersion, has the same sign as r²SCAN+rVV10.", "zero_point_term_to_add_eV": {"r²SCAN+rVV10": 0.02}}, {"quantity": "reaction energy", "definition": "The energy of the path's end less that of the reactants apart. It's negative where the step releases energy. The product is the minimum in which this path ends, and may not be the lowest.", "eV": {"r²SCAN+rVV10": -1.87, "rev-vdW-DF2": -1.49, "RPBE": -0.7}, "agreement": "The slab's 2 methods with dispersion agree on the sign, and span 0.38 eV, or 20% of r²SCAN+rVV10's value. RPBE, without dispersion, has the same sign as r²SCAN+rVV10.", "zero_point_term_to_add_eV": {"r²SCAN+rVV10": 0.01}}], "notes": ["A separate search over sites and conformers found no product of this equation alone that lies more than 0.05 eV below this path's."], "states": {"about": "All of these are r²SCAN+rVV10's, unless a key names another method. An atom's number is its place in the cell, and a bonded neighbour is any atom within about 1.3 times the sum of the covalent radii, which at a saddle can be a mere contact. Energies count from the surface before the step, with any arriving gas far away. Where a molecule has no bound empty level, its LUMO is a state of its box. A d band's centre is taken from 10 eV below the Fermi level to 5 eV above. The dipole is the whole cell's, and is positive where its positive end is on top.", "in_order": [{"state": "the surface before the step", "is": "a minimum", "bonded_neighbours_Å": {"Cu59": "9 Cu at 2.50 to 2.52", "Cu60": "9 Cu at 2.50 to 2.52"}, "bader_charges_e": {"Cu59": -0.03, "Cu60": -0.03}, "work_function_eV": 4.93, "d_band_centres_from_the_fermi_level_eV": {"Cu59": -2.64, "Cu60": -2.64}, "dipole_e_Å": 0.0}, {"state": "the arriving gas", "is": "a molecule of AlC₂H₇", "lengths_Å": {"Al65–H66": 1.59}, "bonded_neighbours_Å": {"Al65": "H66 1.59, C67 1.95, C71 1.95", "H66": "Al65 1.59"}, "bader_charges_e": {"Al65": 2.32, "H66": -0.77}, "homo_lumo_gap_eV": {"r²SCAN+rVV10": 5.52}}, {"state": "the adsorbed complex", "is": "a minimum off the path, the lowest that was found with the gas whole, which may lie at another site", "energy_eV": -1.75, "lengths_Å": {"Al65–H66": 1.84, "Al65–Cu60": 2.5, "H66–Cu60": 1.59}, "bonded_neighbours_Å": {"Cu60": "H66 1.59, Al65 2.50, 9 Cu at 2.51 to 2.56", "Al65": "H66 1.84, C67 1.97, C71 1.97, Cu60 2.50, Cu55 2.66, Cu56 2.66", "H66": "Cu60 1.59, Al65 1.84"}, "bader_charges_e": {"Cu60": -0.09, "Al65": 2.23, "H66": -0.51, "sum over the atoms from the gas": 0.23}, "work_function_eV": 4.74, "dipole_e_Å": 0.1, "other_bonds_since_the_reactants": "Cu55–Al65, Cu56–Al65 and Cu60–H66 formed"}, {"state": "the path's start", "is": "no minimum, but the point from which DFT's free relaxation began, as the potential's search placed it", "energy_eV": -0.3, "lengths_Å": {"Al65–H66": 1.61, "Al65–Cu60": 4.11, "H66–Cu59": 3.08}}, {"state": "the path's end", "is": "a minimum", "energy_eV": -1.87, "lengths_Å": {"Al65–H66": 2.98, "Al65–Cu60": 2.63, "H66–Cu59": 1.73}, "bonded_neighbours_Å": {"Cu59": "H66 1.73, 9 Cu at 2.51 to 2.56", "Cu60": "H66 1.72, 9 Cu at 2.51 to 2.58, Al65 2.63", "Al65": "C67 1.97, C71 1.97, Cu57 2.50, Cu60 2.63, Cu56 2.64", "H66": "Cu60 1.72, Cu59 1.73, Cu55 1.76"}, "bader_charges_e": {"Cu59": 0.07, "Cu60": -0.1, "Al65": 2.11, "H66": -0.3, "sum over the atoms from the gas": 0.32}, "work_function_eV": 4.66, "dipole_e_Å": 0.13, "other_bonds_since_the_reactants": "Cu55–H66, Cu56–Al65, Cu57–Al65 and Cu60–H66 formed"}]}, "structures": {"about": "Positions in Å of the reacting groups and the atoms that hold them, with the vacuum along +z. The slab is periodic in its plane, so two bonded atoms may be printed a cell apart. The minima and saddles are r²SCAN+rVV10's.", "the path's start": "Cu55 5.02 1.45 12.15; Cu56 3.76 3.64 12.15; Cu57 5.03 5.82 12.15; Cu59 7.54 1.45 12.16; Cu60 6.29 3.63 12.19; Al65 6.32 3.27 16.28; H66 6.80 2.84 14.81; C67 7.16 4.78 17.16; H68 7.74 5.42 16.49; H69 7.85 4.42 17.94; H70 6.43 5.40 17.68; C71 4.96 2.24 17.21; H72 4.11 2.88 17.48; H73 4.57 1.39 16.66; H74 5.36 1.87 18.16", "the path's end": "Cu55 5.04 1.45 12.19; Cu56 3.75 3.67 12.16; Cu57 5.02 5.81 12.12; Cu59 7.54 1.46 12.18; Cu60 6.27 3.63 12.21; Al65 4.99 4.60 14.30; H66 6.31 2.19 13.15; C67 6.22 5.64 15.42; H68 7.27 5.48 15.14; H69 6.10 5.37 16.48; H70 6.03 6.71 15.32; C71 3.66 3.51 15.26; H72 3.01 4.19 15.82; H73 3.01 2.85 14.67; H74 4.19 2.88 15.98"}, "run_times": ["search for the step's paths with the learned potential PET-MAD and D3(BJ) (74 atoms): 1,258 s on 16 vCPUs (AMD EPYC).", "first guesses at the step's saddles with the learned potential PET-MAD and D3(BJ) (74 atoms): 162 s on 16 vCPUs (Intel Xeon).", "searches for saddles and their ends with a learned potential, and not DFT, 3 runs (74 atoms): 11 to 27 s each on one shared H100.", "turning groups about their bonds, with no energies: 2 s on 4 vCPUs (Intel Xeon).", "relaxations with a learned potential, and not DFT, 2 runs (74 atoms): 17 to 34 s each on one shared H100.", "checks of the proposed structures with the learned potential PET-MAD and D3(BJ), 2 runs (74 atoms): 21 to 93 s each on 8 vCPUs (AMD EPYC).", "r²SCAN+rVV10 relaxation in our DFT code, with the learned potential PET-MAD choosing the steps, 7 runs (64 to 74 atoms): 72 to 452 s each on 16 vCPUs (AMD EPYC, Intel Xeon).", "r²SCAN+rVV10 single point in our DFT code, with a search for lower electronic states, 9 runs (64 to 74 atoms): 537 to 2,952 s each on 16 vCPUs (AMD EPYC, Intel Xeon).", "r²SCAN+rVV10 relaxation of a molecule in our DFT code, with the learned potential PET-MAD choosing the steps (10 atoms): 75 s on 8 vCPUs (Intel Xeon).", "r²SCAN+rVV10 single point of a molecule in our DFT code, with a search for lower electronic states (10 atoms): 65 s on 8 vCPUs (Intel Xeon).", "r²SCAN+rVV10 search for saddles and their ends in our DFT code, with the learned potential PET-MAD choosing the steps (74 atoms): 1,137 s on 16 vCPUs (AMD EPYC).", "search for the lowest product with the learned potential PET-MAD and D3(BJ) (74 atoms): 286 s on 16 vCPUs (AMD EPYC).", "rev-vdW-DF2 single point of a molecule in our DFT code, with a search for lower electronic states (10 atoms): 27 s on 8 vCPUs (Intel Xeon).", "RPBE single point of a molecule in our DFT code, with a search for lower electronic states (10 atoms): 13 s on 8 vCPUs (Intel Xeon).", "rev-vdW-DF2 single point in our DFT code, with a search for lower electronic states (64 atoms): 382 s on 16 vCPUs (AMD EPYC).", "RPBE single point in our DFT code, with a search for lower electronic states (64 atoms): 287 s on 16 vCPUs (AMD EPYC).", "rev-vdW-DF2 single points on 2 structures in our DFT code, with a search for lower electronic states (74 atoms): 874 s on 16 vCPUs (AMD EPYC).", "RPBE single points on 2 structures in our DFT code, with a search for lower electronic states (74 atoms): 727 s on 16 vCPUs (AMD EPYC).", "r²SCAN+rVV10 force constants by finite differences in our DFT code, 3 runs (64 to 74 atoms): 426 to 10,402 s each on 16 vCPUs (AMD EPYC, Intel Xeon).", "r²SCAN+rVV10 force constants by finite differences in our DFT code (10 atoms): 367 s on 8 vCPUs (Intel Xeon)."]}